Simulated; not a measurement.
{"formula": "CeHg2", "space_group": "P6/mmm", "property": "magnetic moments under pressure", "method": {"name": "r²SCAN, from cells of slightly less and more volume with the shape and atoms relaxed, at 0 K", "program": "dft", "known_error": "In our tests of r²SCAN on three strongly magnetic metals, the net moment's fall with pressure was within 12% of the measured one in two of them, but three times too small in YFe₂, and in 29 crystals whose d ln m/d ln V was 1 or more, another meta-GGA found no magnetic order in half, and typically differed by a factor of two in the rest."}, "notes": ["The values leave out spin–orbit coupling.", "The remaining notes are on the crystal's structure and ground state.", "A real form can lie above another if it is made at high pressure or temperature. DFT can also misrank two forms, as r²SCAN puts rutile above anatase, and hcp Co above bcc.", "r²SCAN leaves the 4f electron of trivalent Ce at the Fermi level, which can make an insulator a metal. A partly filled 4f shell has several states in r²SCAN, and a calculation can end in one that is up to 0.1 eV per atom above the lowest.", "r²SCAN can give a metal moments that are too large, or that the real one lacks, and can choose the wrong order."], "caution": "Some of these results are doubtful; see the notes after them.", "values": {"hydrostatic_bulk_modulus_GPa": 54.7}, "structure": {"cell": {"a": 5.058, "c": 3.385}, "sites": [["Ce", "1a", 0, 0, 0], ["Hg", "2d", "1/3", "2/3", 0.5]], "relaxed_in": "r²SCAN", "starting_structure": "a measured one from the Crystallography Open Database"}, "ground_state": {"method": "r²SCAN", "program": "dft", "energy_above_hull_meV_per_atom": 8, "magnetic_order": "ferromagnetic", "kind_of_order_is_decided_in_this_method": false}, "notes_on_the_results": {"notes": ["With 2% less and more volume (steps of 0.02 in ln V), and the shape and atoms relaxed, in the same magnetic order, the pressure changes by +1.16 and −1.02 GPa, which is a bulk modulus of 54.7 GPa. Each 1% of volume changes a by 0.18% and c by 0.64%.", "The integral of the spin density's size, which is 0.49 μB per atom, changes by −1.05% when squeezed and by +0.66% when stretched, so d ln m/d ln V is 0.43. The net moment changes by −0.017 and +0.010 μB per formula unit.", "Its elastic constants didn't settle whether the structure is mechanically stable, and these results are for it with its symmetry kept.", "The remaining notes are on the crystal's structure and ground state.", "The crystal lies 8 meV per atom above another structure of this formula, one built by analogy with a form of ThHg₂, in space group P6_3/mmc.", "The magnetic order is undecided, since the lowest states are too close to rank with confidence."]}, "run_times": {"this_property": ["r²SCAN relaxation in a fixed cell, 7 runs (3 atoms, 3,380 k-points, spin-polarised, 1 step): 35 to 50 s each on 16 vCPUs (AMD EPYC), summing to 4.9 min."]}}